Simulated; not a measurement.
{"formula": "Hf6Sn2As", "space_group": "P-62m", "property": "orbital make-up of the electronic states", "method": {"name": "r²SCAN, with Löwdin's projections of the states", "program": "our DFT code", "known_error": "In our tests on 61 crystals, our DFT code and VASP agreed within 0.05 eV on a centre and 1 point on a share nine times in ten, but another choice of orbitals often changes a share by 10 to 60% of itself, and typically moves a centre by 0.1 eV, or by 0.3 for an early metal's d and 0.7 for a metal's p."}, "notes": ["Our DFT code projects the states on free atoms' orbitals, made orthogonal by Löwdin's method, and our own script averages over energy, so counts and shares are approximate.", "A shell's centre is the mean energy of the middle 80% of its filled states, over all its element's atoms, and its marks are the means around their 10% and 90% points. Its count includes its share of the bonds, so a formally empty shell has one too.", "Energies are from the Fermi level, and states are counted down to −17 eV. A shell may have gaps between its marks, so its centre is a mean and needn't be a level. Weight in a distant band can pull a mark far out, and the centre too.", "Densities of states are of both spins, and are converged to about 5%, except beside narrow peaks and in dips. Those at the Fermi level are averaged over about 0.1 eV, so beside a steep edge they take in its tail.", "The rest of the states lies in shells that aren't named, such as most elements' outer s, or in no orbital, as between the atoms. Most metals' empty p shells aren't projected on, so their neighbours' counts and shares take in part of that weight.", "These states are calculated without spin–orbit coupling, which would split Hf 5d and Sn 5p."], "values": {"filled_shells": {"Hf 5d": {"electrons_per_atom": 3.1, "centre_eV": -2.08, "lower_mark_eV": -6.0, "upper_mark_eV": -0.6}, "Sn 5s": {"electrons_per_atom": 1.2, "centre_eV": -8.43, "lower_mark_eV": -9.5, "upper_mark_eV": -5.4}, "Sn 5p": {"electrons_per_atom": 3.0, "centre_eV": -3.2, "lower_mark_eV": -5.4, "upper_mark_eV": -1.4}, "As 4s": {"electrons_per_atom": 1.4, "centre_eV": -12.66, "lower_mark_eV": -13.1, "upper_mark_eV": -9.9}, "As 4p": {"electrons_per_atom": 3.6, "centre_eV": -4.81, "lower_mark_eV": -6.1, "upper_mark_eV": -2.9}}, "states_at_the_fermi_level_per_eV_per_atom": 0.3, "mean_states_per_eV_per_atom_in_ranges_from_the_fermi_level": {"−1.5 to 0 eV": 0.84, "−0.3 to 0 eV": 0.32, "0 to 0.3 eV": 0.43, "0 to 1.5 eV": 0.68}, "shares_at_the_fermi_level_percent": {"Hf 5d": 87, "Sn 5p": 7, "As 4p": 1, "the rest": 5}, "states_at_the_fermi_level_per_eV_per_atom_of_its_element": {"Hf 5d": 0.4, "Sn 5s": 0.003, "Sn 5p": 0.091, "As 4s": 0.008, "As 4p": 0.022}}, "structure": {"cell": {"a": 7.559, "c": 3.813}, "sites": [["Hf", "3f", 0.2489, 0, 0], ["Hf", "3g", 0.6059, 0, 0.5], ["Sn", "2c", "1/3", "2/3", 0], ["As", "1b", 0, 0, 0.5]], "relaxed_in": "r²SCAN", "starting_structure": "a calculated one from the Alexandria database"}, "ground_state": {"method": "r²SCAN", "program": "our DFT code", "energy_above_hull_meV_per_atom": 0, "magnetic_order": "none"}, "notes_on_the_results": {"notes": ["Within 1.5 eV of the Fermi level the density of states, per eV and atom and averaged over about 0.1 eV, is highest (1.55) at −1.25 eV. It stays above half of that from −1.68 to −0.78 eV, which reaches beyond those 1.5 eV. Within 1.5 eV of the Fermi level it is lowest (0.30) at −0.05 eV."]}, "run_times": {"this_property": ["Our DFT code, r²SCAN single point with density of states (9 atoms, 324 k-points, 1,700-point k-mesh for the density of states): 40 s on 16 vCPUs (AMD EPYC)."]}}